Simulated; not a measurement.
{"formula": "C7H12O10PbS", "space_group": "P-1", "property": "effective masses", "method": {"name": "r²SCAN+rVV10 without spin–orbit coupling or phonons, as the bare bands' conductivity masses, averaged over each edge's carriers at 300 K", "program": "The DFT code and BoltzTraP2 26.3.1"}, "notes": ["A carrier's mass is the harmonic mean over directions.", "The distance to the next band is the least at one k-point, among the states within 0.1 eV of the edge.", "Spin–orbit coupling on its heavy atoms can change the masses markedly.", "Values are capped at 50 mₑ. A heavier mass is only rough, and the interpolation's noise can make it far too light.", "Coordinates of k are in the reciprocal axes of the conventional cell.", "The remaining notes are on the crystal's structure and ground state.", "The gap in r²SCAN+rVV10 is typically 20 to 30% too narrow, by our tests."], "caution": "Some of these results are doubtful; see the notes after them.", "values": {"electron_mass_mₑ": 4.3, "electron_masses_by_direction_mₑ": {"along a": 2.0, "at 13° from c": 5.5, "normal to the ac plane": "over 50"}, "electron_density_of_states_mass_mₑ": 4.4, "effective_density_of_conduction_states_at_300_K_per_cm3": 2.4e+20, "conduction_bottom_at": "zone-boundary point k = (0, 0.5, 0)", "distance_to_the_next_conduction_band_eV": 0.24, "hole_mass_mₑ": 7.6, "hole_masses_by_direction_mₑ": {"at 6° from a": 3.2, "at 19° from c": 13, "normal to the ac plane": "over 50"}, "hole_density_of_states_mass_mₑ": 7.6, "effective_density_of_valence_states_at_300_K_per_cm3": 5.3e+20, "valence_top_at": "zone-boundary point k = (0.5, 0.5, 0)", "distance_to_the_next_valence_band_eV": 0.14}, "structure": {"cell": {"a": 7.397, "b": 8.999, "c": 9.753, "alpha": 69.82, "beta": 76.94, "gamma": 78.94}, "sites": [["Pb", "2i", 0.2366, 0.1358, 0.4494], ["H", "2i", 0.0557, 0.5968, 0.7227], ["H", "2i", 0.0268, 0.2761, 0.9852], ["H", "2i", 0.0969, 0.8108, 0.7634], ["H", "2i", 0.0439, 0.5034, 0.3369], ["H", "2i", 0.2068, 0.4844, 0.1268], ["H", "2i", 0.2296, 0.202, 0.7744], ["H", "2i", 0.2651, 0.5916, 0.8767], ["H", "2i", 0.347, 0.6654, 0.7035], ["H", "2i", 0.3879, 0.4062, 0.0567], ["H", "2i", 0.399, 0.4503, 0.4027], ["H", "2i", 0.4145, 0.7495, 0.0713], ["H", "2i", 0.4924, 0.3147, 0.5257], ["C", "2i", 0.1013, 0.0529, 0.1471], ["C", "2i", 0.1108, 0.1604, 0.0032], ["C", "2i", 0.2144, 0.9048, 0.1701], ["C", "2i", 0.2245, 0.1185, 0.8856], ["C", "2i", 0.3296, 0.8643, 0.0515], ["C", "2i", 0.3339, 0.9698, 0.9079], ["C", "2i", 0.4586, 0.9274, 0.7816], ["O", "2i", 0.0093, 0.9135, 0.7354], ["O", "2i", 0.0318, 0.6854, 0.3731], ["O", "2i", 0.0663, 0.4171, 0.2932], ["O", "2i", 0.1839, 0.8441, 0.4579], ["O", "2i", 0.2311, 0.6515, 0.7762], ["O", "2i", 0.3072, 0.5074, 0.0397], ["O", "2i", 0.3732, 0.6515, 0.344], ["O", "2i", 0.4212, 0.1954, 0.1939], ["O", "2i", 0.4418, 0.3349, 0.4358], ["O", "2i", 0.4486, 0.0174, 0.6496], ["S", "2i", 0.1997, 0.7624, 0.3485]], "relaxed_in": "r²SCAN+rVV10", "starting_structure": "a measured one from the Crystallography Open Database"}, "ground_state": {"method": "r²SCAN+rVV10", "program": "dft", "energy_above_hull_meV_per_atom": 105, "magnetic_order": "none"}, "notes_on_the_results": {"notes": ["Electrons, whose edge lies at the zone-boundary point k = (0, 0.5, 0): 1.98 mₑ along a, 5.50 at 13° from c and 110 normal to the ac plane, with a harmonic mean of 4.31. Their density-of-states mass, with all bands and valleys, is 4.45 mₑ. At the edge's own wavevector, the next band lies 0.35 eV higher. Among the states within 0.1 eV of the edge, that vertical distance falls to about 0.24 eV.", "Holes, whose edge lies at the zone-boundary point k = (0.5, 0.5, 0): 3.20 mₑ at 6° from a, 12.9 at 19° from c and 270 normal to the ac plane, with a harmonic mean of 7.61. Their density-of-states mass, with all bands and valleys, is 7.59 mₑ. At the edge's own wavevector, the next band lies 0.22 eV lower. Among the states within 0.1 eV of the edge, that vertical distance falls to about 0.14 eV."], "on_the_method": {"known_error": "We have no test on bands as narrow as its electrons' and holes', whose masses depend strongly on the functional, and whose real carriers often hop as small polarons."}}, "run_times": {"this_property": ["r²SCAN+rVV10 single point with band energies, 4 runs (62 atoms, 18 k-points): from 26 s (bands at 50 k-points) to 64 s (bands at 320 k-points) on 16 vCPUs (AMD EPYC), summing to 3.3 min.", "BoltzTraP2, band interpolation and Boltzmann transport (62 atoms, 5 bands, 309 irreducible k-points): 4 s on 4 vCPUs (AMD EPYC).", "Together these used 53 vCPU-minutes."]}}